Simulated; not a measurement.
{"formula": "Y2RhIrGa", "space_group": "Imm2", "property": "Bader charges", "method": {"name": "r²SCAN, with Bader's analysis of the density", "program": "our DFT code", "known_error": "In our tests on over 100 crystals, our DFT code's and VASP's mean charges of an element differed by 0.01 e in the median, and by about 0.3 e at most, in perchlorates, where our DFT code's match a calculation with all the electrons."}, "notes": ["A Bader charge is not an oxidation state: in a salt it's usually smaller, and in an alloy it also counts how the atoms share the space.", "Our own script averages the atoms' charges, and gives any maximum of the density on a bond between two like atoms of a non-metal or metalloid to those atoms.", "Electrons between the atoms, as in an electride, count as an atom's unless the density has a maximum there.", "The values leave out spin–orbit coupling."], "structure": {"cell": {"a": 4.121, "b": 8.359, "c": 5.814}, "sites": [["Y", "4d", 0, 0.3006, 0], ["Rh", "2a", 0, 0, 0.2542], ["Ir", "2a", 0, 0, 0.7362], ["Ga", "2b", 0, 0.5, 0.496]], "relaxed_in": "r²SCAN", "starting_structure": "a calculated one from the Open Quantum Materials Database"}, "values": {"mean_charges_e": {"Y": 1.67, "Rh": -1.43, "Ir": -1.9, "Ga": -0.02}, "mean_basin_volumes_Å3": {"Y": 15.4, "Rh": 24.2, "Ir": 27.4, "Ga": 17.7}}, "ground_state": {"method": "r²SCAN", "program": "our DFT code", "energy_above_hull_meV_per_atom": 0, "magnetic_order": "none"}, "run_times": {"this_property": ["Our DFT code, r²SCAN single point with Bader charges (5 atoms, 864 k-points): 33 s on 4 vCPUs (AMD EPYC)."]}}